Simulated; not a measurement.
{"formula": "TaNiB2", "space_group": "Pnma", "property": "Bader charges", "method": {"name": "r²SCAN, with Bader's analysis of the density", "program": "our DFT code", "known_error": "In our tests on over 100 crystals, our DFT code's and VASP's mean charges of an element differed by 0.01 e in the median, and by about 0.3 e at most, in perchlorates, where our DFT code's match a calculation with all the electrons."}, "notes": ["A Bader charge is not an oxidation state: in a salt it's usually smaller, and in an alloy it also counts how the atoms share the space.", "Our own script averages the atoms' charges, and gives any maximum of the density on a bond between two like atoms of a non-metal or metalloid to those atoms.", "Electrons between the atoms, as in an electride, count as an atom's unless the density has a maximum there.", "The values leave out spin–orbit coupling."], "values": {"mean_charges_e": {"Ta": 1.65, "Ni": -0.19, "B": -0.73}, "mean_basin_volumes_Å3": {"Ta": 11.5, "Ni": 10.1, "B": 8.1}}, "structure": {"cell": {"a": 5.992, "b": 3.108, "c": 8.132}, "sites": [["Ta", "4c", 0.133, 0.25, 0.1327], ["Ni", "4c", 0.0005, 0.25, 0.6159], ["B", "4c", 0.1715, 0.25, 0.8318], ["B", "4c", 0.241, 0.25, 0.4243]], "relaxed_in": "r²SCAN", "starting_structure": "a measured one from the Crystallography Open Database"}, "ground_state": {"method": "r²SCAN", "program": "our DFT code", "energy_above_hull_meV_per_atom": 0, "magnetic_order": "none"}, "run_times": {"this_property": ["Our DFT code, r²SCAN single point with Bader charges (16 atoms, 576 k-points): 23 s on 16 vCPUs (AMD EPYC)."]}}